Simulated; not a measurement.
{"formula": "UO2Cl2", "space_group": "Pnma", "property": "point defect", "of": {"defect": "Nb on U's site"}, "method": {"name": "r²SCAN supercell at one k-point, searched from several starting structures in PBEsol, corrected for its size, and set against HSE06's band edges", "program": "VASP 6.6.1, with our DFT code for the band edges and the permittivity, and pydefect 0.10.1 for the correction", "known_error": "Twenty-four acceptors' levels were 0.26 eV from measured ones on average, and mostly too deep; formation energies were 0.5 eV off for Schottky and Frenkel pairs, nearly all in halides, and a like calculation of neutral oxygen vacancies was 0.8 eV off."}, "notes": ["Charges from +3 to −2 were calculated, in a supercell of 60 atoms whose images lie 10.3 Å apart. There, at one mean-value k-point, away from Γ, VASP relaxed 20 defect structures with PBEsol, and then, with r²SCAN, the best at each charge that the defect held. A relaxation stops, often at its first step in the second functional, once it is predicted to gain under 4 meV more in the first or 8 meV in the second, and that gain is counted. One that runs out of steps may have up to 50 meV left. The size correction (after Kumagai and Oba) uses a static permittivity of 5.3 to 14.3 by axis.", "The band edges are HSE06's, by our DFT code, 3.4 eV apart. Aligned by the mean electrostatic potential, HSE06's valence-band top lies 0.46 eV below r²SCAN's, and its conduction-band bottom 0.84 eV above r²SCAN's, whose gap is 2.14 eV with the supercell's settings. These values leave out spin–orbit coupling, which narrows the ground state's gap by 0.34 eV. Unless it is said below, a deep level stays put while those edges move, so its depth changes by that edge's shift.", "This Nb has no valence electron left to give once the defect's charge is −1, so at +1 the further holes are on the host's atoms. Only the nearest neighbours are listed, so longer bonds may be left out.", "The remaining notes are on the crystal's structure and ground state.", "Where empty 5f levels set the gap, that in r²SCAN can be far narrower than a hybrid functional's, and we haven't tested it against measurement.", "With spin–orbit coupling a gap in r²SCAN is usually too narrow, so it needn't be nearer the real one than the gap without."], "caution": "Some of these results are doubtful; see the notes after them.", "values": {"stable_charges": null, "transition_levels": null}, "structure": {"cell": {"a": 5.792, "b": 8.471, "c": 8.79}, "sites": [["U", "4c", 0.0665, 0.25, 0.0699], ["O", "4c", 0.2999, 0.25, 0.9449], ["O", "4c", 0.3334, 0.25, 0.2908], ["Cl", "8d", 0.1824, 0.558, 0.1256]], "relaxed_in": "r²SCAN", "starting_structure": "a measured one from the Crystallography Open Database"}, "ground_state": {"method": "r²SCAN", "program": "our DFT code", "energy_above_hull_meV_per_atom": 0, "magnetic_order": "none"}, "notes_on_the_results": {"notes": ["The defect's levels aren't settled, since at a charge of +3 the whole cell rearranged. Started from the same rearrangement, the perfect supercell gains nothing that matters in PBEsol, so the rearrangement is the defect's own, and reaches too far for this cell.", "The study goes on without counting those runs of the defect, so none of the numbers below is settled. As the Fermi level rises through the gap, the defect's charge goes from +2 to +1, then −1. (+2/+1) lies 0.07 eV above the valence-band top and 3.36 eV below the conduction-band bottom. (+1/−1) lies 1.74 eV above the valence-band top and 1.69 eV below the conduction-band bottom. It takes more than one electron at once (negative U), and there the charge 0 lies 0.18 eV higher. A missing state could only deepen the acceptor level.", "At a charge of −1, it has 3 O at 1.72 to 2.18 Å and 1 Cl at 2.42 Å, where U had 2 O at 1.74 to 1.82 Å, and lies 0.8 Å off the site, and one O atom has moved 0.7 Å towards the defect's site. At a charge of +1, it has 3 O at 1.76 to 2.33 Å and 2 Cl at 2.42 to 2.47 Å, where U had 3 O at 1.74 to 2.48 Å, and lies 0.3 Å off the site, and one O atom has moved 1.5 Å off its site, and one Cl and one O have formed a bond of 1.66 Å. At a charge of +2, with one unpaired electron and 82% of the atoms' spin on one O and two Cl, it has 3 O at 1.75 to 2.24 Å and 2 Cl at 2.39 to 2.44 Å, where U had 2 O at 1.74 to 1.82 Å, and lies 0.4 Å off the site, and one O atom has moved 1.4 Å off its site, and one Cl and one O have formed a bond of 1.59 Å.", "Formation energy, not settled: 3.37 eV with the Fermi level in mid-gap (1.59 eV at the valence-band top and 1.70 eV at the conduction-band bottom), with chemical potentials, counted from the elements at 0 K, of −6.06 eV for Nb and −8.33 eV for U, in equilibrium with solid Nb₃O₇Cl from the Materials Project, solid U₂O₃Cl₄ from our own calculations and solid UO₂Cl (structure by analogy). By these energies the crystal can't form from Cl₂ and O₂ at 1000 K and 1 bar (−1.20 eV for Cl and −1.10 eV for O), so the growth that needs the least of those gases is taken, whether or not it is the best.", "At a charge of 0 the defect can capture an electron from the conduction-band bottom, which frees 1.88 eV. Its luminescence isn't settled, since its levels aren't, so these numbers are only for information. The atoms then move, by 6.4 amu^½ Å in mass-weighted distance, and give 1.07 eV to phonons, so the emission peaks at 0.80 eV. Of that relaxation, 0.17 eV is the correction for the cell's size, mostly for the ions' polarisation beyond it. The motion and its forces are only those within the cell. By the forces that set off that motion, the phonons' mean energy is 28 meV, and so the Huang–Rhys factor is 38. That makes the band 0.41 eV wide at half its height in the cold, and 0.58 eV at 300 K. The two states' parabolas cross 0.15 eV up, which is the classical barrier to capture without light. Any error in HSE06's gap passes into these energies. This capture is at the level (0/−1), 1.56 eV above the valence-band top and 1.88 eV below the conduction-band bottom. That isn't among the levels above, since the state at a charge of 0 misses being stable by 0.18 eV where it comes nearest. In that state, with one unpaired electron and 88% of the atoms' spin on two Cl, it has 3 O at 1.73 to 2.18 Å and 1 Cl at 2.39 Å, where U had 2 O at 1.74 to 1.82 Å, and lies 0.9 Å off the site, and one O atom has moved 0.7 Å towards the defect's site.", "At a charge of +3 at least one starting structure didn't settle, or rearranged the whole cell, and is left out. Where Nb has a partly filled d or f shell, its levels are less sure, since r²SCAN misplaces such a shell. Much of the conduction-band bottom lies on U, whose 5f levels r²SCAN misplaces, so the defect's levels are less sure than usual. That near the valence-band top, and at so high a charge, (+2/+1) may not lie in the gap at all, given the error of the correction for the cell's size.", "These further numbers aren't settled. Another state at a charge of +3 isn't counted, since the whole cell rearranged. If it is counted, then by r²SCAN's own states, at +3, +2, +1, 0 and −1, (+3/+1) lies 0.51 eV above the valence-band top."]}, "run_times": {"this_property": ["Our DFT code, r²SCAN single point (20 atoms, 24 k-points): 41 s on 4 vCPUs (AMD EPYC).", "Our DFT code, HSE06 single point with band energies (20 atoms, 36 k-points, bands at 3 k-points): 5.5 min on 16 vCPUs (Intel Xeon).", "Our DFT code, r²SCAN single point with band energies (20 atoms, 54 k-points, bands at 4 k-points): 10 s on 4 vCPUs (AMD EPYC).", "Our DFT code, r²SCAN DFPT Γ-point phonons, permittivity and Born charges with their ground state (20 atoms, 54 k-points, 96-point k-mesh for the field's response in a reduced basis): 18 min on 16 vCPUs (Intel Xeon).", "pydefect, finite-size charge corrections, 23 runs: 2 to 3 s each on 4 vCPUs, summing to 54 s.", "Its runs, timed or not, include those on the perfect crystal, and any on an element, but not those behind its hull of competing phases."]}}